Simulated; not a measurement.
{"formula": "LaPd2Si3", "space_group": "I4/mmm", "property": "optical response and colour of a metal", "method": {"name": "r²SCAN", "program": "dft", "known_error": "In our tests on 21 metals, its reflectance near 633 nm missed the measured one by 4 percentage points in the median, but by 19 to 28 in copper, TiN and AuAl₂, and in an earlier test by 38 in VN."}, "notes": ["The spectrum is that of independent particles, without local fields or spin–orbit coupling. The free electrons' damping isn't calculated, but taken as 0.1 eV. The transitions between bands are smeared by 0.1 eV, and their lifetimes, which would smooth peaks and dips, are left out.", "A reflectance is a flat surface's at normal incidence, and the colour is that of its mirror reflection in daylight. They and ε are means over polarisations. The film is free-standing and has that mean ε, and the sunlight is AM1.5G. The sphere is far smaller than the wavelength, and a value for a range is a mean over photon energy.", "r²SCAN misplaces the f levels of La, so the transitions from or to them are unreliable.", "The lowest plasmon is taken as the first energy at which ε₁ rises through zero with an ε₂ under 2, or under 5 if that zero is sharp. The strongest peak of energy loss can lie far higher. Over 8 eV ε₁ often grazes zero, so the plasmon can be many eV wide, and another zero could have counted. Its energy hasn't been tested against measurement."], "values": {"unscreened_plasma_energy_of_free_electrons_eV": 4.19, "least_unscreened_plasma_energy_over_polarisations_eV": 2.59, "polarisation_of_plasmon_and_onset": "across c", "lowest_plasmon_eV": 14.97, "interband_onset_eV": null, "reflectance_percent": {"450 nm": 45, "550 nm": 45, "633 nm": 48, "650 nm": 49}, "permittivity_at_633_nm": {"ε1": -0.61, "ε2": 14}, "interband_ε2": {"0.5 eV": 51, "0.75 eV": 40, "1 eV": 33, "1.25 eV": 22, "1.5 eV": 17, "2 eV": 14, "3 eV": 10, "5 eV": 8.2}, "plasmonic_quality_−ε1/ε2_at_633_nm": 0.04, "colour_CIELAB": {"L*": 74, "a*": 1, "b*": 2, "C*": 2}, "sunlight_absorbed_by_an_opaque_piece_percent": 43, "daylight_through_a_10_nm_film_percent": 33, "width_of_hyperbolic_range_eV": 0.0, "absorption_of_a_small_sphere_in_water_um2_per_um3": {"400 to 700 nm": 19, "700 to 1350 nm": 6.9}, "mean_interband_ε2_from_800_to_2500_nm": 31}, "structure": {"cell": {"a": 4.203, "c": 24.997}, "sites": [["La", "4e", 0, 0, 0.1478], ["Pd", "4d", 0, 0.5, 0.25], ["Pd", "4e", 0, 0, 0.405], ["Si", "4e", 0, 0, 0.3035], ["Si", "8g", 0, 0.5, 0.0467]], "relaxed_in": "r²SCAN", "starting_structure": "a calculated one from the Alexandria database"}, "ground_state": {"method": "r²SCAN", "program": "dft", "energy_above_hull_meV_per_atom": 99, "magnetic_order": "none"}, "notes_on_the_results": {"notes": ["The free electrons' plasma energy is 4.19 eV (4.8 across c and 2.6 along c). The plasmon is given for light polarised across c, where the crystal conducts best. That polarisation's ε₁ first rises through zero at 3.37 eV, but with an ε₂ of 8.6 that is too damped to count as a plasmon. The lowest zero that is sharp, or has little loss, is the plasmon at 14.97 eV.", "For light polarised across c, the ε₂ of the transitions between bands is already over 1 at 0.3 eV, the lowest energy that is looked at, so no onset is given. A clear window, in which it stays under 1 just above the plasmon, is looked for only where the plasmon lies under 5 eV.", "At 633 nm, by axis, ε is −1.7 + 16i across c and 1.6 + 11i along c. Depending on the polarisation, it reflects 52% across c and 40% along c, a contrast of 12 points.", "The absorption of a small sphere of it in water has no strong, clear peak between 0.5 and 5 eV, but rises to 57 μm² per μm³ by 5 eV. The sphere's plasmon needs ε₁ near −3.5 and a small ε₂.", "From 1.84 eV to 3.36 eV, ε₁ is negative for one polarisation and positive for another, and that is the widest of several such stretches. But to count as hyperbolic it has to be larger in size than ε₂ in both, and no such range is 0.05 eV wide. Within that stretch it comes nearest at 2.56 eV, where ε is −2.9 + 13i across c and 5.8 + 9.5i along c."]}, "run_times": {"this_property": ["r²SCAN single point with independent-particle optics (12 atoms, 288 k-points, 171 bands, k·p interpolation between the k-points): 2.5 min on 4 vCPUs (Intel Xeon)."]}}